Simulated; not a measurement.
{"formula": "Ca3YV4O12", "space_group": "Pm", "property": "altermagnetism and spin splitting", "method": {"name": "r²SCAN+U (U = 1 eV on V)", "program": "The DFT code and BoltzTraP2 26.3.1", "known_error": "Its classing of a given order agreed with a second analysis for all 137 antiferromagnets in our tests, and r²SCAN overstated the largest splitting by 40% in the one metal that we set against photoemission (Yang et al., arXiv:2405.12575)."}, "notes": ["These values belong to the calculated collinear order, which may well not be the real one, and another order would have others.", "A mean splitting is over a k-mesh with points where symmetry allows no splitting, which in our tests made it typically 5% too low, and can hide most of a small one.", "The remaining notes are on the crystal's structure and ground state.", "r²SCAN+U can choose the wrong magnetic order, or give one to a crystal that really has none.", "A U can give moments to a compound with one d electron that really has none, as it does the metal SrVO₃, and VO₂, whose ions really pair."], "caution": "Some of these results are doubtful; see the notes after them.", "structure": {"cell": {"a": 5.288, "b": 7.635, "c": 5.374, "beta": 90.23}, "sites": [["Ca", "1a", 0, 0, 0], ["Ca", "1a", 0.485, 0, 0.497], ["Ca", "1b", 0.5034, 0.5, 0.5844], ["Y", "1b", 0.982, 0.5, 0.0937], ["V", "2c", 0.4904, 0.2476, 0.0382], ["V", "2c", 0.9955, 0.2477, 0.5413], ["O", "1a", 0.5699, 0, 0.0636], ["O", "1a", 0.9156, 0, 0.5639], ["O", "1b", 0.0715, 0.5, 0.5132], ["O", "1b", 0.4012, 0.5, 0.0203], ["O", "2c", 0.1939, 0.2146, 0.2545], ["O", "2c", 0.2948, 0.2109, 0.7566], ["O", "2c", 0.6998, 0.2949, 0.3189], ["O", "2c", 0.7973, 0.2959, 0.8299]], "relaxed_in": "r²SCAN+U (U = 1 eV on V)", "starting_structure": "a guess, made by putting other elements into another crystal's structure, and relaxing or resizing it with learned potentials"}, "values": {"is_altermagnet": true, "largest_spin_moment_within_a_sphere_μB": 0.99, "wave_type": "d", "mean_splitting_in_the_top_1_eV_of_filled_states_eV": 0.004, "mean_splitting_in_the_bottom_1_eV_of_empty_states_eV": 0.004, "largest_splitting_in_those_filled_states_eV": 0.019, "largest_spin_polarisation_of_a_current_percent": null, "is_clearly_below_other_sorts_of_order": false, "best_other_order_less_best_altermagnet_meV_per_magnetic_atom": null}, "ground_state": {"method": "r²SCAN+U", "program": "dft", "energy_above_hull_meV_per_atom": 1, "magnetic_order": "antiferromagnetic"}, "notes_on_the_results": {"notes": ["In the calculated order, spins are parallel out to 3.73 Å, and opposed in all of the V1–V1 pairs at 3.78 Å and in all of the V2–V2 pairs at 3.78 Å. An element's sites are numbered as they come in the structure. The real crystal's pattern can be another.", "It is an altermagnet, of d-wave type. No translation or inversion takes one spin's atoms to the other's, but a mirror does. So the two spins' bands are split, with a sign that changes across two surfaces through Γ. Of the orders that were searched, the best that isn't an altermagnet came out no higher than it. That compares the best order of each sort on the structure and k-points of the search's rougher runs, and so leaves out what each gains by relaxing. An order that alternates from cell to cell is no altermagnet. For each of the 7 distinct ways to double the cell, the one that is most like this order was also run, with no atom moved from this order's own relaxed structure. The lowest of those, which alternates across the (010) planes, lies 11 meV per V higher.", "The splittings leave out spin–orbit coupling, and are between each band and the same band of the other spin at its k-point. The largest splitting found in the top 1 eV of the filled states is 0.019 eV, between −0.84 and −0.82 eV from the Fermi level, at a point near k = (0.31, 0.25, −0.39). Bands are paired in order of energy, which understates a splitting where they cross. By BoltzTraP2, at 300 K and with one relaxation time for both spins, a current is polarised by 0% at most, which is less than the k-mesh resolves. Here k is in the reciprocal axes of the conventional cell.", "The remaining notes are on the crystal's structure and ground state.", "Against the structure on which the magnetic orders were first compared, the lowest one's relaxation strains the crystal by up to 1.4% and shifts atoms by up to 0.05 Å.", "The crystal comes out as a metal with its U, which suits insulators: a U favours moments, and an order of charges or orbitals that would open a gap can be missed."]}, "run_times": {"this_property": ["BoltzTraP2, band interpolation and Boltzmann transport for one spin (20 atoms, 2 bands, 470 irreducible k-points): 3 s on 16 vCPUs (AMD EPYC).", "r²SCAN+U single point, 8 runs (spin-polarised): from 59 s (20 atoms, 192 k-points) to 4.2 min (40 atoms, 96 k-points) on 16 vCPUs (AMD EPYC), summing to 15 min.", "Together these used 4.1 vCPU-hours."]}}